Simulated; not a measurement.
{"formula": "Sr4Ta2O9", "space_group": "P6_3/m", "property": "point defect", "of": {"defect": "O vacancy", "site": ["O", "12i", 0.0823, 0.3506, 0.6029]}, "method": {"name": "DD-RSH-CAM supercell at one k-point, with the atoms held where r²SCAN left them after a search in PBEsol, and corrected for its size", "program": "VASP 6.6.1, with our DFT code for the band gap and the permittivities, and pydefect 0.10.1 for the correction", "known_error": "Seven anion vacancies' levels were 0.2 eV from measured ones on average."}, "notes": ["Charges from +2 to −2 were calculated, in a supercell of 90 atoms whose images lie 10.2 Å apart. There, at one mean-value k-point, away from Γ, VASP relaxed eleven defect structures with PBEsol, and then, with r²SCAN, the best at each charge that the defect held. A relaxation stops, often at its first step in the second functional, once it is predicted to gain under 4 meV more in the first or 8 meV in the second, and that gain is counted. One that runs out of steps may have up to 50 meV left. The size correction (after Kumagai and Oba) uses a static permittivity of 15 to 24 by axis. Of two sites it is on the one that is lowest at a charge of +2, by 0.11 eV in PBEsol. Its other charges were started only there, and on another site its levels may differ.", "Only the nearest neighbours are listed, so longer bonds may be left out.", "The remaining notes are on the crystal's structure and ground state.", "In a wide-gap oxide of Ti, V, Nb, Ta, Mo or W, the gap in r²SCAN is typically 0 to 15% below the measured edge of absorption, by our tests."], "caution": "Some of these results are doubtful; see the notes after them.", "values": {"host_band_gap_eV": 7.62, "stable_charges": [2, 1, 0, -1, -2], "transition_levels": [{"charges": "+2/+1", "above_valence_band_eV": 4.45, "below_conduction_band_eV": 3.17}, {"charges": "+1/0", "above_valence_band_eV": 5.27, "below_conduction_band_eV": 2.35}, {"charges": "0/-1", "above_valence_band_eV": 6.71, "below_conduction_band_eV": 0.91}, {"charges": "-1/-2", "above_valence_band_eV": 6.76, "below_conduction_band_eV": 0.86}]}, "structure": {"cell": {"a": 5.885, "c": 15.69}, "sites": [["Sr", "2a", 0, 0, 0.25], ["Sr", "2b", 0, 0, 0], ["Sr", "4f", "1/3", "2/3", 0.1375], ["Ta", "4f", "1/3", "2/3", 0.6548], ["O", "6h", 0.4495, 0.04, 0.25], ["O", "12i", 0.0823, 0.3506, 0.6029]], "relaxed_in": "r²SCAN", "starting_structure": "a calculated one from the Alexandria database"}, "ground_state": {"method": "r²SCAN", "program": "our DFT code", "energy_above_hull_meV_per_atom": 7, "magnetic_order": "none"}, "notes_on_the_results": {"notes": ["VASP then ran DD-RSH-CAM on five of the defect's structures and on the perfect cell, with the atoms held. Those are the states that were stable in r²SCAN or might become so, and the hybrid hasn't tested any other charge. The valence-band top is the perfect cell's highest level, moved by r²SCAN's step from its k-point to the true top, and the gap of 7.6 eV is DD-RSH-CAM's by our DFT code. These values leave out spin–orbit coupling, which narrows the ground state's gap by 0.03 eV. DD-RSH-CAM's share of exact exchange falls from 100% at short range to 29% at long range, which is the inverse of the crystal's electronic permittivity, and is half way between at 0.3 Å. Where a band edge is made of d levels whose shell isn't full, DD-RSH-CAM's gap can be far too wide: by 1 to 3 eV in the monoxides from MnO to NiO (Liu et al., 2020, J. Phys.: Condens. Matter 32, 015502). In our tests it is 0.7 eV too wide in TiO₂, whose shell is empty, and in LiCoO₂, whose cobalt has no moment, it is 6.5 eV where HSE06 gives 4.2.", "As the Fermi level rises through the gap, the defect's charge goes from +2 to +1, then 0, then −1, then −2. (+2/+1) lies 4.45 eV above the valence-band top and 3.17 eV below the conduction-band bottom. (+1/0) lies 5.27 eV above the valence-band top and 2.35 eV below the conduction-band bottom. (0/−1) lies 6.71 eV above the valence-band top and 0.91 eV below the conduction-band bottom. (−1/−2) lies 6.76 eV above the valence-band top and 0.86 eV below the conduction-band bottom.", "Counting from the valence-band top, the study from r²SCAN's energies, in HSE06's gap of 5.9 eV, has (+2/+1) at 3.31 eV; (+1/0) at 3.96 eV; (0/−1) at 5.32 eV; (−1/−2) at 5.63 eV. That puts (+2/+1) 2.58 eV, (+1/0) 1.93 eV, (0/−1) 0.57 eV and (−1/−2) 0.26 eV below HSE06's conduction-band bottom.", "At a charge of +2, its nearest Ta (at first 1.89 Å away) moves about 0.3 Å outwards. At a charge of +1, with one unpaired electron and 58% of the atoms' spin on one Ta, its nearest Ta (at first 1.89 Å away) moves about 0.1 Å outwards. At a charge of 0, one O atom nearby moves 1.0 Å, and then has 1 Ta at 1.86 Å and 1 Sr at 2.46 Å. At a charge of −1, with one unpaired electron and 77% of the atoms' spin on two Ta, one O atom nearby moves 1.0 Å, and then has 1 Ta at 1.87 Å and 1 Sr at 2.47 Å. At a charge of −2, its nearest Ta (at first 1.89 Å away) moves about 0.1 Å outwards.", "At a charge of −2, DD-RSH-CAM leaves a force of 1.2 eV/Å, net of any in the perfect cell, on an atom, so that state might gain up to some tenths of an eV by relaxing.", "The charge −1 is stable by only 0.02 eV, which is within this method's error, so it may not be stable at all. In the study in r²SCAN, the last electron at a charge of −1 and −2 is bound hardly more deeply, if at all, than one that traps itself in the perfect crystal, which gains 0.85 eV with its self-interaction avoided. So it may belong or pass to the host, and those charges may not be stable.", "The remaining notes are on the crystal's structure and ground state.", "The crystal lies 7 meV per atom above another structure of this formula, one from Alexandria in space group P2_1/c."]}, "run_times": {"this_property": ["Our DFT code, r²SCAN DFPT permittivity and Born charges with their ground state (30 atoms, 32 k-points, further k-points of its own for the field's response): 27 s on 16 vCPUs (AMD EPYC).", "Our DFT code, RPA@r²SCAN dielectric matrix at one q-point with its ground state (30 atoms, 4 k-points, 1,964 empty bands, 150 eV screening cutoff): 80 s on 16 vCPUs (AMD EPYC).", "Our DFT code, DD-RSH-CAM single point (30 atoms, 32 k-points): 2.0 min on 16 vCPUs (AMD EPYC).", "Our DFT code, DD-RSH-CAM's screened stand-in single point with band energies (30 atoms, 32 k-points, bands at 2 k-points): 3.5 min on 16 vCPUs (AMD EPYC).", "Our DFT code, HSE06 single point with band energies (30 atoms, 32 k-points, bands at 2 k-points): 2.7 min on 16 vCPUs (AMD EPYC).", "Our DFT code, r²SCAN single point with band energies (30 atoms, 50 k-points, bands at 4 k-points): 17 s on 4 vCPUs (AMD EPYC).", "Our DFT code, r²SCAN DFPT Γ-point phonons, permittivity and Born charges with their ground state (30 atoms, 32 k-points, further k-points of its own for the field's response): 62 s on 16 vCPUs (AMD EPYC).", "pydefect, finite-size charge corrections, 18 runs: 2 to 3 s each on 4 vCPUs, summing to 49 s.", "Its runs, timed or not, include those on the perfect crystal, and the semilocal search for the defect's structures."]}}